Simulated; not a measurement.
{"formula": "MgNi9Sb2", "space_group": "P4/mmm", "property": "orbital make-up of the electronic states", "method": {"name": "r²SCAN, with Löwdin's projections of the states", "program": "our DFT code", "known_error": "In our tests on 61 crystals, our DFT code and VASP agreed within 0.05 eV on a centre and 1 point on a share nine times in ten, but another choice of orbitals often changes a share by 10 to 60% of itself, and typically moves a centre by 0.1 eV, or by 0.3 for an early metal's d and 0.7 for a metal's p."}, "notes": ["Our DFT code projects the states on free atoms' orbitals, made orthogonal by Löwdin's method, and our own script averages over energy, so counts and shares are approximate.", "A shell's centre is the mean energy of the middle 80% of its filled states, over all its element's atoms, and its marks are the means around their 10% and 90% points. Its count includes its share of the bonds, so a formally empty shell has one too.", "Energies are from the Fermi level, and states are counted down to −12 eV, or −17 for Sb 5s and Sb 5p. A shell may have gaps between its marks, so its centre is a mean and needn't be a level. Weight in a distant band can pull a mark far out, and the centre too.", "Densities of states are of both spins, and are converged to about 5%, except beside narrow peaks and in dips. Those at the Fermi level are averaged over about 0.1 eV, so beside a steep edge they take in its tail.", "The rest of the states lies in shells that aren't named, such as most elements' outer s, or in no orbital, as between the atoms. Most metals' empty p shells aren't projected on, so their neighbours' counts and shares take in part of that weight.", "These states are calculated without spin–orbit coupling, which would split Sb 5p.", "The remaining notes are on the crystal's structure and ground state.", "r²SCAN can give a metal moments that are too large, or that the real one lacks, and can choose the wrong order."], "structure": {"cell": {"a": 3.673, "c": 10.923}, "sites": [["Mg", "1a", 0, 0, 0], ["Ni", "1c", 0.5, 0.5, 0], ["Ni", "2e", 0, 0.5, 0.5], ["Ni", "2h", 0.5, 0.5, 0.3355], ["Ni", "4i", 0, 0.5, 0.1629], ["Sb", "2g", 0, 0, 0.3272]], "relaxed_in": "r²SCAN", "starting_structure": "a calculated one from the Alexandria database"}, "values": {"filled_shells": {"Ni 3d": {"electrons_per_atom": 8.9, "centre_eV": -2.02, "lower_mark_eV": -3.7, "upper_mark_eV": -0.8}, "Sb 5s": {"electrons_per_atom": 1.6, "centre_eV": -11.0, "lower_mark_eV": -12.7, "upper_mark_eV": -4.1}, "Sb 5p": {"electrons_per_atom": 3.5, "centre_eV": -5.51, "lower_mark_eV": -7.6, "upper_mark_eV": -2.5}}, "states_at_the_fermi_level_per_eV_per_atom": 0.47, "mean_states_per_eV_per_atom_in_ranges_from_the_fermi_level": {"−1.5 to 0 eV": 1.78, "−0.3 to 0 eV": 0.3, "0 to 0.3 eV": 0.7, "0 to 1.5 eV": 0.49}, "shares_at_the_fermi_level_percent": {"Ni 3d": 90, "Sb 5p": 6, "the rest": 4}, "states_at_the_fermi_level_per_eV_per_atom_of_its_element": {"Ni 3d": 0.56, "Sb 5s": 0.006, "Sb 5p": 0.17}}, "ground_state": {"method": "r²SCAN", "program": "our DFT code", "energy_above_hull_meV_per_atom": 59, "magnetic_order": "ferromagnetic"}, "notes_on_the_results": {"notes": ["Within 1.5 eV of the Fermi level the density of states, per eV and atom and averaged over about 0.1 eV, is highest (3.61) at −1.45 eV. It stays above half of that from −1.78 to −0.83 eV, which reaches beyond those 1.5 eV. Within 1.5 eV of the Fermi level it is lowest (0.28) at −0.15 eV."]}, "run_times": {"this_property": ["Our DFT code, r²SCAN single point with density of states (12 atoms, 400 k-points, 1,944-point k-mesh for the density of states, spin-polarised): 73 s on 16 vCPUs (AMD EPYC)."]}}